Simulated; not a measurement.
{"formula": "LuNiZn4", "space_group": "P-6m2", "property": "plasma frequency and Fermi velocity", "method": {"name": "r²SCAN", "program": "The DFT code and BoltzTraP2 26.3.1", "known_error": "In our tests on 28 metals, its plasma frequencies missed the measured ones by 13% in the median and were mostly too high, most of all in the magnets Fe and FeSn, at 1.7 and 2.6 times the measured."}, "notes": ["BoltzTraP2 interpolated the bands from 444 irreducible k-points. The sums over the Fermi surface are at 300 K, without spin–orbit coupling. The plasma frequency is Drude's, unscreened. All electrons are taken to have one mean free path λ, which isn't calculated. Correlations that make electrons heavier are left out."], "values": {"plasma_frequency_eV": 4.83, "rms_fermi_velocity_1e5_m_per_s": 5.37, "resistivity_times_mean_free_path_1e-16_ohm_m2": 12.5, "lowest_plasma_frequency_eV": 4.44, "highest_plasma_frequency_eV": 5.52, "resistivity_times_mean_free_path_along_best_axis_1e-16_ohm_m2": 10.2, "resistivity_times_mean_free_path_along_worst_axis_1e-16_ohm_m2": 14.0}, "structure": {"cell": {"a": 5.059, "c": 4.139}, "sites": [["Lu", "1a", 0, 0, 0], ["Ni", "1c", "1/3", "2/3", 0], ["Zn", "1e", "2/3", "1/3", 0], ["Zn", "3k", 0.4968, 0.5032, 0.5]], "relaxed_in": "r²SCAN", "starting_structure": "a calculated one, made by putting other elements into a structure from the Materials Project or the Crystallography Open Database and relaxing it with the learned potential PET-OMat"}, "ground_state": {"method": "r²SCAN", "program": "dft", "energy_above_hull_meV_per_atom": 11, "magnetic_order": "none"}, "notes_on_the_results": {"notes": ["The plasma frequency is 4.44 eV in the ab plane and 5.52 along c, with a root mean square of 4.83. On their own k-mesh, these sums have 0.47 states per eV and atom at the Fermi level.", "The resistivity times λ is 14.0 × 10⁻¹⁶ Ω m² in the ab plane and 10.2 along c, with a harmonic mean of 12.5."]}, "run_times": {"this_property": ["r²SCAN single point with band energies, 4 runs (6 atoms, 640 k-points): from 27 s (bands at 72 k-points) to 62 s (bands at 320 k-points) on 4 vCPUs (Intel Xeon), summing to 2.7 min.", "r²SCAN single point with band energies (6 atoms, 640 k-points, bands at 444 k-points): 14 s on 16 vCPUs (Intel Xeon).", "BoltzTraP2, band interpolation and Boltzmann transport, 3 runs (6 atoms, 5 bands): from 8 s (189 irreducible k-points) to 10 s (444 irreducible k-points) on 4 vCPUs (AMD EPYC), summing to 27 s.", "Together these used 16 vCPU-minutes."]}}